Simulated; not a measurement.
{"formula": "BN", "space_group": "F-43m", "property": "self-trapping of a carrier as a small polaron", "of": {"carrier": "hole"}, "method": {"name": "r²SCAN supercell at one k-point, searched from several distortions in PBEsol, with the carrier's self-interaction avoided by taking its energy from an orbital of the distorted, neutral cell and its forces from a run with a twentieth of it", "program": "VASP 6.6.1, with our DFT code for the permittivities", "known_error": "In 34 cases in oxides and halides, of which only three were free holes, it agreed with measurement on whether a carrier traps itself."}, "notes": ["A starting distortion around a single atom was calculated for N and B.", "The remaining notes are on the crystal's structure and ground state.", "The measured crystal that matches it was made under high pressure, and may be only metastable at normal pressure.", "A real form can lie above another if it is made at high pressure or temperature. DFT can also misrank two forms, as r²SCAN puts rutile above anatase, and hcp Co above bcc.", "The gap in r²SCAN is typically 20 to 30% too narrow, by our tests."], "values": {"trapping_energy_eV": 0.0}, "structure": {"cell": {"a": 3.61}, "sites": [["B", "4a", 0, 0, 0], ["N", "4c", 0.25, 0.25, 0.25]], "relaxed_in": "r²SCAN", "starting_structure": "a measured one from the Crystallography Open Database"}, "ground_state": {"method": "r²SCAN", "program": "our DFT code", "energy_above_hull_meV_per_atom": 59, "magnetic_order": "none"}, "notes_on_the_results": {"notes": ["The supercell has 128 atoms, and its images lie 10.2 Å apart. In that cell, at one mean-value k-point, away from Γ, VASP relaxed two starting distortions with PBEsol, in which none bound the hole, and then the likeliest of them with r²SCAN. In r²SCAN, at that k-point, the undistorted cell's highest filled orbital is 81% on N and 19% on B, counting only what lies within spheres about the atoms.", "No self-trapped hole was found. From the likeliest starting structure it spread too far to count as localised in both functionals, even when the forces that it exerts on the atoms were artificially increased. So the trapping energy is given as 0. A large polaron, wider than the cell, isn't ruled out.", "The remaining notes are on the crystal's structure and ground state.", "The crystal lies 59 meV per atom above another structure of this formula, a measured one (COD 9008997) in space group P6_3/mmc, whose strongest bonds, judged by their lengths, form layers."]}, "run_times": {"this_property": ["Our DFT code, r²SCAN single point (2 atoms, 9×9×9 k-mesh): 5 s on 4 vCPUs (AMD EPYC).", "Our DFT code, r²SCAN DFPT Γ-point phonons, permittivity and Born charges with their ground state (2 atoms, 9×9×9 k-mesh, 9×9×9 k-mesh for the density and further k-points of its own for the field's response): 5 s on 4 vCPUs (Intel Xeon 6975P-C).", "pydefect, finite-size charge corrections: 3 s on 4 vCPUs (Intel Xeon)."]}}